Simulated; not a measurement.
{"formula": "Y2SnI2", "space_group": "R-3m", "property": "spin–orbit splittings at the band edges", "method": {"name": "r²SCAN with spin–orbit coupling", "program": "dft", "known_error": "In our tests on 11 semiconductors with no atom heavier than tellurium, r²SCAN's split-off energies were typically 5% under the measured ones (in Carrier and Wei, arXiv:cond-mat/0403409), while its gaps are usually too narrow, and its spin splittings have had only one test against measurement (Sakano et al., arXiv:1205.3005)."}, "notes": ["The bands, and so the gap, were made self-consistent with spin–orbit coupling, with no atom moved.", "The remaining notes are on the crystal's structure and ground state.", "With spin–orbit coupling a gap in r²SCAN+rVV10 is usually too narrow, so it needn't be nearer the real one than the gap without."], "caution": "The crystal's structure or ground state is in some doubt; see the notes after the results.", "values": {"r²SCAN_gap_without_the_coupling_eV": 0.18, "r²SCAN_gap_with_the_coupling_eV": 0.0}, "structure": {"cell": {"a": 4.363, "c": 31.852}, "sites": [["Y", "6c", 0, 0, 0.3863], ["Sn", "3a", 0, 0, 0], ["I", "6c", 0, 0, 0.2199]], "relaxed_in": "r²SCAN+rVV10", "starting_structure": "a calculated one, made by putting other elements into a structure from the Materials Project or the Crystallography Open Database and relaxing it with the learned potential PET-OMat"}, "ground_state": {"method": "r²SCAN+rVV10", "program": "dft", "energy_above_hull_meV_per_atom": 0, "magnetic_order": "none"}, "notes_on_the_results": {"notes": ["With the coupling any gap is under 0.05 eV in this functional, so there are no band edges to tell of.", "HSE06 with the coupling keeps a gap, of 0.15 eV.", "The remaining notes are on the crystal's structure and ground state.", "In r²SCAN+rVV10, a gap as narrow as this crystal's is often half the real one, or less.", "Spin–orbit coupling takes the ground state's density of states at the Fermi level from 0.00 to 0.03 per eV per atom."]}, "run_times": {"this_property": ["r²SCAN single point, 2 runs (5 atoms): 3 s (64 k-points) and 7 s (338 k-points) on 4 vCPUs (AMD EPYC).", "r²SCAN single point with band energies, 2 runs (5 atoms, 144 k-points): 6 s (bands at 34 k-points) and 17 s (bands at 95 k-points) on 4 vCPUs.", "r²SCAN+SOC single point with band energies (5 atoms, 100 k-points, with a search for the band edges over many further k-points): 5 s on 16 vCPUs (AMD EPYC).", "Together these used 3.5 vCPU-minutes."]}}